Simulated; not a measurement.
{"formula": "TbPO4", "space_group": "I4_1/amd", "property": "the elastic constants, and the bulk, shear and Young's moduli", "method": {"name": "small strains, starting from the crystal as relaxed in r²SCAN+D3", "program": "our DFT code", "run_in": "r²SCAN+D3", "as_run": ["Our DFT code strained the relaxed crystal, in r²SCAN+D3."], "in_general": "The cell is strained slightly along each independent direction, its atoms are relaxed, and the elastic constants are read from the stresses, in the ground state's own method and magnetic order. The moduli are Hill's means for a dense polycrystal at 0 K. They say how a perfect crystal gives at first, and nothing of when it yields or breaks. Our DFT code, VASP or ABINIT gives the forces and stresses, and our own scripts fit the constants to them. Outside our DFT code they also relax the atoms, and they correct VASP's stress for its cutoff.", "caveats": ["Our PAW files hold the 4f electrons of Tb in the core, as those of a trivalent ion, so its 4f moments and levels are left out unless a method treats that shell by name."]}, "notes": ["Our DFT code strained the relaxed crystal, in r²SCAN+D3."], "caution": "Some of these results are doubtful; see the notes after them.", "structure": {"origin_choice": 2, "cell": {"a": 6.901, "c": 6.034}, "sites": [["Tb", "4a", 0, 0.75, 0.125], ["P", "4b", 0, 0.25, 0.375], ["O", "16h", 0, 0.0752, 0.2164]], "relaxed_in": "r²SCAN+D3", "starting_structure": "a measured one from the Crystallography Open Database"}, "values": {"bulk_modulus_in_GPa": 159, "shear_modulus_in_GPa": 65, "Young's_modulus_in_GPa": 172}, "notes_on_the_results": {"notes": ["Elastic constants in GPa (atoms relaxed under strains of about 1%, x along a and y in the plane of a and b): C₁₁ = 300, C₁₂ = 32.0, C₁₃ = 103, C₃₃ = 386, C₄₄ = 76.3, C₆₆ = 15.9.", "A polycrystal, by Hill's mean: bulk modulus 159 GPa, shear modulus 65.4 GPa, Young's modulus 172 GPa, Poisson's ratio 0.32. The crystal is so anisotropic that the mean is only a rough guide, since Reuss's and Voigt's bounds put the shear modulus between 47.2 and 83.5 GPa."]}, "run_times": {"this_calculation": ["Our DFT code, r²SCAN+D3 relaxation in a fixed cell for the elastic constants, 2 runs (12 atoms, 5×5×5 k-mesh, 6 steps): 12 to 16 s each on 16 vCPUs (AMD EPYC).", "Our DFT code, r²SCAN+D3 relaxation in a fixed cell for the elastic constants, 2 runs (12 atoms, 5×5×5 k-mesh, 4 steps): 17 s each on 4 vCPUs (AMD EPYC).", "Together these used 9.7 vCPU-minutes."]}}